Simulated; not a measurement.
{"formula": "SrFe2(P2O7)2", "space_group": "P-1", "property": "infrared spectrum", "method": {"name": "r²SCAN+U (U = 2.5 eV on Fe), from the harmonic vibrations at Γ and the Born charges, with those charges from Berry phases, and with the electronic permittivity in HSE06", "program": "dft", "known_error": "In our tests of r²SCAN on 200 measured infrared and Raman lines of 41 crystals, half of the frequencies were within 1.6% and nine in ten within 7%, soft ones worst, but no intensity was compared with a measurement; none of those tests was on a magnet."}, "notes": ["In our tests HSE06's electronic permittivity was 5% below the measured one in MnO, and 7 to 25% below PBEsol+U's in four oxides.", "By symmetry, the optical modes are 27Ag, seen in Raman spectra alone; and 33Au, seen in infrared spectra alone.", "The lines are at their harmonic, transverse frequencies. Stability away from Γ wasn't calculated. Intensities are areas, averaged over directions and for a mole of the formula as it's written. A relative one has the largest as 100, and is null where symmetry forbids the line. Only the main shares of the kinetic energy are given. A line with no motion named may still stretch bonds.", "The remaining notes are on the crystal's structure and ground state.", "In our tests on oxides, the gap in r²SCAN with a U missed measured ones by 0.5 eV on average, and was about as often too wide as too narrow.", "r²SCAN+U can choose the wrong magnetic order, or give one to a crystal that really has none."], "values": {"infrared_active_lines": 33, "strongest_line_cm-1": 993, "its_intensity_km_per_mol": 3329, "total_intensity_km_per_mol": 19659, "highest_polar_longitudinal_frequency_cm-1": 1276, "lines": [{"frequency_cm-1": 51, "symmetry": "Au", "relative_intensity": 2, "raman_active": false, "kinetic_energy": "Sr 81%"}, {"frequency_cm-1": 83, "symmetry": "Au", "relative_intensity": 3, "raman_active": false, "kinetic_energy": "Sr 60%, O 25%"}, {"frequency_cm-1": 95, "symmetry": "Ag", "relative_intensity": null, "raman_active": true, "kinetic_energy": "O 75%, P 25%"}, {"frequency_cm-1": 115, "symmetry": "Au", "relative_intensity": 1, "raman_active": false, "kinetic_energy": "Sr 44%, O 31%, Fe 19%"}, {"frequency_cm-1": 130, "symmetry": "Au", "relative_intensity": 0, "raman_active": false, "kinetic_energy": "O 61%, Sr 16%"}, {"frequency_cm-1": 137, "symmetry": "Ag", "relative_intensity": null, "raman_active": true, "kinetic_energy": "O 88%"}, {"frequency_cm-1": 149, "symmetry": "Ag", "relative_intensity": null, "raman_active": true, "kinetic_energy": "O 87%"}, {"frequency_cm-1": 171, "symmetry": "Au", "relative_intensity": 0, "raman_active": false, "kinetic_energy": "Fe 37%, O 37%, P 15%"}, {"frequency_cm-1": 178, "symmetry": "Ag", "relative_intensity": null, "raman_active": true, "kinetic_energy": "O 78%, P 22%", "motion": "shifts P₂O₇ groups"}, {"frequency_cm-1": 189, "symmetry": "Au", "relative_intensity": 2, "raman_active": false, "kinetic_energy": "O 66%, Fe 17%"}, {"frequency_cm-1": 198, "symmetry": "Ag", "relative_intensity": null, "raman_active": true, "kinetic_energy": "O 79%, P 21%"}, {"frequency_cm-1": 203, "symmetry": "Au", "relative_intensity": 5, "raman_active": false, "kinetic_energy": "O 68%, Fe 25%"}, {"frequency_cm-1": 205, "symmetry": "Au", "relative_intensity": 11, "raman_active": false, "kinetic_energy": "Fe 49%, O 45%"}, {"frequency_cm-1": 225, "symmetry": "Ag", "relative_intensity": null, "raman_active": true, "kinetic_energy": "O 79%, P 21%"}, {"frequency_cm-1": 227, "symmetry": "Au", "relative_intensity": 4, "raman_active": false, "kinetic_energy": "O 48%, Fe 40%"}, {"frequency_cm-1": 233, "symmetry": "Au", "relative_intensity": 4, "raman_active": false, "kinetic_energy": "O 61%, Fe 32%"}, {"frequency_cm-1": 245, "symmetry": "Au", "relative_intensity": 2, "raman_active": false, "kinetic_energy": "Fe 52%, O 36%"}, {"frequency_cm-1": 247, "symmetry": "Ag", "relative_intensity": null, "raman_active": true, "kinetic_energy": "O 79%, P 21%"}, {"frequency_cm-1": 253, "symmetry": "Ag", "relative_intensity": null, "raman_active": true, "kinetic_energy": "O 88%", "motion": "bends P₂O₇ groups"}, {"frequency_cm-1": 258, "symmetry": "Au", "relative_intensity": 20, "raman_active": false, "kinetic_energy": "O 55%, Fe 37%"}, {"frequency_cm-1": 285, "symmetry": "Au", "relative_intensity": 22, "raman_active": false, "kinetic_energy": "O 57%, Fe 36%"}, {"frequency_cm-1": 298, "symmetry": "Au", "relative_intensity": 8, "raman_active": false, "kinetic_energy": "O 72%, Fe 20%", "motion": "bends P₂O₇ groups"}, {"frequency_cm-1": 317, "symmetry": "Au", "relative_intensity": 14, "raman_active": false, "kinetic_energy": "Fe 56%, O 36%"}, {"frequency_cm-1": 318, "symmetry": "Ag", "relative_intensity": null, "raman_active": true, "kinetic_energy": "O 93%", "motion": "bends P₂O₇ groups"}, {"frequency_cm-1": 348, "symmetry": "Ag", "relative_intensity": null, "raman_active": true, "kinetic_energy": "O 85%", "motion": "bends P₂O₇ groups"}, {"frequency_cm-1": 354, "symmetry": "Au", "relative_intensity": 0, "raman_active": false, "kinetic_energy": "O 79%", "motion": "bends P₂O₇ groups"}, {"frequency_cm-1": 388, "symmetry": "Ag", "relative_intensity": null, "raman_active": true, "kinetic_energy": "O 84%, P 16%", "motion": "bends P₂O₇ groups"}, {"frequency_cm-1": 390, "symmetry": "Au", "relative_intensity": 12, "raman_active": false, "kinetic_energy": "O 68%, Fe 25%"}, {"frequency_cm-1": 405, "symmetry": "Ag", "relative_intensity": null, "raman_active": true, "kinetic_energy": "O 94%", "motion": "bends P₂O₇ groups"}, {"frequency_cm-1": 419, "symmetry": "Au", "relative_intensity": 5, "raman_active": false, "kinetic_energy": "O 84%", "motion": "bends P₂O₇ groups"}, {"frequency_cm-1": 435, "symmetry": "Au", "relative_intensity": 13, "raman_active": false, "kinetic_energy": "O 90%", "motion": "bends P₂O₇ groups"}, {"frequency_cm-1": 453, "symmetry": "Ag", "relative_intensity": null, "raman_active": true, "kinetic_energy": "O 95%", "motion": "bends P₂O₇ groups"}, {"frequency_cm-1": 488, "symmetry": "Au", "relative_intensity": 0, "raman_active": false, "kinetic_energy": "O 75%, P 22%", "motion": "bends P₂O₇ groups"}, {"frequency_cm-1": 488, "symmetry": "Ag", "relative_intensity": null, "raman_active": true, "kinetic_energy": "O 75%, P 25%", "motion": "bends P₂O₇ groups"}, {"frequency_cm-1": 511, "symmetry": "Ag", "relative_intensity": null, "raman_active": true, "kinetic_energy": "O 74%, P 26%", "motion": "bends P₂O₇ groups"}, {"frequency_cm-1": 524, "symmetry": "Ag", "relative_intensity": null, "raman_active": true, "kinetic_energy": "O 71%, P 29%", "motion": "bends P₂O₇ groups"}, {"frequency_cm-1": 525, "symmetry": "Au", "relative_intensity": 10, "raman_active": false, "kinetic_energy": "O 67%, P 26%", "motion": "bends P₂O₇ groups"}, {"frequency_cm-1": 533, "symmetry": "Au", "relative_intensity": 21, "raman_active": false, "kinetic_energy": "O 64%, P 29%", "motion": "bends P₂O₇ groups"}, {"frequency_cm-1": 554, "symmetry": "Ag", "relative_intensity": null, "raman_active": true, "kinetic_energy": "O 81%, P 19%", "motion": "bends P₂O₇ groups"}, {"frequency_cm-1": 559, "symmetry": "Au", "relative_intensity": 3, "raman_active": false, "kinetic_energy": "O 71%, P 22%", "motion": "bends P₂O₇ groups"}, {"frequency_cm-1": 568, "symmetry": "Ag", "relative_intensity": null, "raman_active": true, "kinetic_energy": "O 73%, P 27%", "motion": "bends P₂O₇ groups"}, {"frequency_cm-1": 592, "symmetry": "Au", "relative_intensity": 7, "raman_active": false, "kinetic_energy": "O 67%, P 26%", "motion": "bends P₂O₇ groups"}, {"frequency_cm-1": 616, "symmetry": "Au", "relative_intensity": 12, "raman_active": false, "kinetic_energy": "O 71%, P 25%", "motion": "bends P₂O₇ groups"}, {"frequency_cm-1": 618, "symmetry": "Ag", "relative_intensity": null, "raman_active": true, "kinetic_energy": "O 77%, P 23%", "motion": "bends P₂O₇ groups"}, {"frequency_cm-1": 738, "symmetry": "Au", "relative_intensity": 7, "raman_active": false, "kinetic_energy": "P 57%, O 42%", "motion": "stretches P–O symmetrically"}, {"frequency_cm-1": 760, "symmetry": "Ag", "relative_intensity": null, "raman_active": true, "kinetic_energy": "O 50%, P 50%", "motion": "stretches P–O symmetrically"}, {"frequency_cm-1": 932, "symmetry": "Ag", "relative_intensity": null, "raman_active": true, "kinetic_energy": "O 79%, P 21%", "motion": "stretches P–O"}, {"frequency_cm-1": 937, "symmetry": "Au", "relative_intensity": 49, "raman_active": false, "kinetic_energy": "O 80%, P 20%", "motion": "stretches P–O"}, {"frequency_cm-1": 993, "symmetry": "Au", "relative_intensity": 100, "raman_active": false, "kinetic_energy": "O 65%, P 34%", "motion": "stretches P–O antisymmetrically"}, {"frequency_cm-1": 1004, "symmetry": "Ag", "relative_intensity": null, "raman_active": true, "kinetic_energy": "O 79%, P 21%", "motion": "stretches P–O antisymmetrically"}, {"frequency_cm-1": 1020, "symmetry": "Au", "relative_intensity": 33, "raman_active": false, "kinetic_energy": "O 74%, P 26%", "motion": "stretches P–O antisymmetrically"}, {"frequency_cm-1": 1034, "symmetry": "Ag", "relative_intensity": null, "raman_active": true, "kinetic_energy": "O 68%, P 32%", "motion": "stretches P–O antisymmetrically"}, {"frequency_cm-1": 1035, "symmetry": "Au", "relative_intensity": 36, "raman_active": false, "kinetic_energy": "O 75%, P 24%", "motion": "stretches P–O antisymmetrically"}, {"frequency_cm-1": 1048, "symmetry": "Ag", "relative_intensity": null, "raman_active": true, "kinetic_energy": "O 65%, P 35%", "motion": "stretches P–O"}, {"frequency_cm-1": 1090, "symmetry": "Au", "relative_intensity": 48, "raman_active": false, "kinetic_energy": "O 73%, P 27%", "motion": "stretches P–O"}, {"frequency_cm-1": 1102, "symmetry": "Ag", "relative_intensity": null, "raman_active": true, "kinetic_energy": "O 78%, P 22%", "motion": "stretches P–O"}, {"frequency_cm-1": 1137, "symmetry": "Ag", "relative_intensity": null, "raman_active": true, "kinetic_energy": "O 63%, P 37%", "motion": "stretches P–O antisymmetrically"}, {"frequency_cm-1": 1138, "symmetry": "Au", "relative_intensity": 64, "raman_active": false, "kinetic_energy": "O 62%, P 38%", "motion": "stretches P–O antisymmetrically"}, {"frequency_cm-1": 1154, "symmetry": "Au", "relative_intensity": 70, "raman_active": false, "kinetic_energy": "O 64%, P 35%", "motion": "stretches P–O antisymmetrically"}, {"frequency_cm-1": 1233, "symmetry": "Ag", "relative_intensity": null, "raman_active": true, "kinetic_energy": "O 62%, P 38%", "motion": "stretches P–O antisymmetrically"}]}, "structure": {"cell": {"a": 4.815, "b": 7.146, "c": 7.849, "alpha": 89.91, "beta": 87.62, "gamma": 72.87}, "sites": [["Sr", "1a", 0, 0, 0], ["Fe", "1b", 0, 0, 0.5], ["Fe", "1e", 0.5, 0.5, 0], ["P", "2i", 0.036, 0.3796, 0.2448], ["P", "2i", 0.3814, 0.2306, 0.7013], ["O", "2i", 0.0896, 0.1936, 0.3449], ["O", "2i", 0.112, 0.6474, 0.9198], ["O", "2i", 0.1793, 0.1005, 0.7078], ["O", "2i", 0.1899, 0.447, 0.6508], ["O", "2i", 0.3125, 0.4336, 0.2084], ["O", "2i", 0.3819, 0.8205, 0.4355], ["O", "2i", 0.4912, 0.2401, 0.8823]], "relaxed_in": "r²SCAN+U (U = 2.5 eV on Fe)", "starting_structure": "a measured one from the Crystallography Open Database"}, "ground_state": {"method": "r²SCAN+U", "program": "dft", "energy_above_hull_meV_per_atom": 0, "magnetic_order": "ferrimagnetic"}, "notes_on_the_results": {"notes": ["The Born charges, as means over directions and each element's atoms, are 2.56 for Sr, 3.92 for Fe, 4.00 for P and −1.89 for O.", "The remaining notes are on the crystal's structure and ground state.", "Its opposed Fe moments are equal, as in an antiferromagnet, and it counts as ferrimagnetic only because no symmetry relates their sites."]}, "run_times": {"this_property": ["r²SCAN+U finite-difference Γ-point phonons with their ground state (21 atoms, 60 k-points, spin-polarised): 32 min on 16 vCPUs (AMD EPYC).", "r²SCAN+U single point with Berry-phase polarisation, 64 runs (21 atoms, 96 k-points, spin-polarised): 60 s to 2.7 min each on 16 vCPUs, summing to 91 min.", "HSE06 single point (21 atoms, 24 k-points, spin-polarised): 29 s on 16 vCPUs (AMD EPYC).", "HSE06 DFPT permittivity and Born charges with their ground state (21 atoms, 24 k-points, spin-polarised): 11 min on 32 vCPUs (AMD EPYC).", "Together these used 39 vCPU-hours."]}}